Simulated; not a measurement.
{"formula": "BaMgPd2In4", "space_group": "Amm2", "property": "plasma frequency and Fermi velocity", "method": {"name": "r²SCAN", "program": "The DFT code and BoltzTraP2 26.3.1", "known_error": "In our tests on 28 metals, its plasma frequencies missed the measured ones by 13% in the median and were mostly too high, most of all in the magnets Fe and FeSn, at 1.7 and 2.6 times the measured."}, "notes": ["BoltzTraP2 interpolated the bands from 1260 irreducible k-points. The sums over the Fermi surface are at 300 K, without spin–orbit coupling. The plasma frequency is Drude's, unscreened. All electrons are taken to have one mean free path λ, which isn't calculated. Correlations that make electrons heavier are left out."], "structure": {"cell": {"a": 8.011, "b": 4.574, "c": 10.305}, "sites": [["Ba", "2a", 0, 0, 0], ["Mg", "2b", 0.5, 0, 0.1234], ["Pd", "2a", 0, 0, 0.2812], ["Pd", "2b", 0.5, 0, 0.856], ["In", "4c", 0.218, 0, 0.7055], ["In", "4c", 0.3133, 0, 0.4097]], "relaxed_in": "r²SCAN", "starting_structure": "a calculated one from the Open Quantum Materials Database"}, "values": {"plasma_frequency_eV": 4.1, "rms_fermi_velocity_1e5_m_per_s": 7.12, "resistivity_times_mean_free_path_1e-16_ohm_m2": 22.3, "lowest_plasma_frequency_eV": 3.49, "highest_plasma_frequency_eV": 4.71, "resistivity_times_mean_free_path_along_best_axis_1e-16_ohm_m2": 16.8, "resistivity_times_mean_free_path_along_worst_axis_1e-16_ohm_m2": 30.2}, "ground_state": {"method": "r²SCAN", "program": "dft", "energy_above_hull_meV_per_atom": 110, "magnetic_order": "none"}, "notes_on_the_results": {"notes": ["The plasma frequency is 4.71 eV along b, 4.01 along c and 3.49 along a, with a root mean square of 4.10. On their own k-mesh, these sums have 0.30 states per eV and atom at the Fermi level.", "The resistivity times λ is 16.8 × 10⁻¹⁶ Ω m² along b, 23.8 along c and 30.2 along a, with a harmonic mean of 22.3."]}, "run_times": {"this_property": ["r²SCAN single point with band energies (8 atoms, 240 k-points, bands at 75 k-points): 33 s on 4 vCPUs (Intel Xeon).", "r²SCAN single point with band energies, 6 runs (8 atoms, 240 k-points): from 19 s (bands at 320 k-points) to 43 s (bands at 1,260 k-points) on 16 vCPUs, summing to 2.6 min.", "BoltzTraP2, band interpolation and Boltzmann transport, 4 runs (8 atoms, 5 bands): from 6 s (75 irreducible k-points) to 12 s (1,260 irreducible k-points) on 4 vCPUs (AMD EPYC), summing to 32 s.", "Together these used 47 vCPU-minutes."]}}